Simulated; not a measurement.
{"material": "amorphous SiO₂/largely crystalline HfO₂ with an oxide layer of 50% Rb and 50% Ta", "family": "dipole layers between amorphous silica and largely crystalline hafnia", "design": {"dopant": "Rb", "codopant": "Ta", "share": 50}, "added_cations_1e14_per_cm2": {"Rb": 3.63, "Ta": 3.63}, "method": "Learned potentials made this structure. NEP89 quenched the two films, and PET-MAD relaxed them, and then, with every mass set to 25 u, melted the middle of the stack at 5000 K, held it at 3200 K for 4.5 ps, cooled it to 1400 K in 9 ps and then to 100 K, and relaxed it. r²SCAN at 500 eV (PAW, Γ point, dipole correction) then relaxed it for up to 12 steps, towards 0.12 eV/Å. Atoms tagged 0 stayed where the potentials put them, and those tagged 2 moved as one body. The undoped stacks' and crystalline oxides' values were calculated beforehand in the DFT code, with the same PAW files. A threshold shift is the vacuum step of a blank, which is the same stack with a layer of HfO₂, less this stack's.", "check_against_measurements": "This method missed its check: for six elements, differences between mean shifts were 0.32 V off, where 0.25 was allowed and predicting no change gives 0.44. That supports a large change's direction, and not its size. The other quantities are unchecked. No measured shift was compared for Rb.", "limits": "There is no silicon channel, gate metal or fixed charge, and the layer was put at the interface by hand. The potentials have no explicit long-range electrostatics. PET-MAD's energies favour large dipoles more than r²SCAN's do, so it probably exaggerates differences between layers. The slab's free faces can set its gap. The melt's height is fixed by an assumed volume for each oxide, which the added thickness mostly repeats.", "note": "This is one small glass. Its step scatters from glass to glass by 0.6 to 1.2 V, depending on the layer, so only the mean of many is a prediction. A state's shares are as the DFT code divides it among the atoms, and another division would give other shares.", "zero_of_the_shifts": "The blank only adds HfO₂ to HfO₂, which should shift nothing, yet its vacuum step lies 0.26 ± 0.05 V from that of the stack with no layer, for an unknown cause. So the zero of these shifts is unsure by about that much, and those from the blank were mostly more negative than the measured ones.", "threshold_shift_of_all_cells_V": {"mean": -1.18, "standard_error": 0.084, "cells": 128, "mean_from_the_stack_with_no_layer": -0.916}, "r2SCAN": {"vacuum_step_hafnia_less_silica_eV": 0.502, "slab_gap_eV": 3.689, "highest_filled_state_shares": {"O": 0.96, "Si": 0.0, "Hf": 0.04, "Rb": 0.0, "Ta": 0.0}, "lowest_empty_state_shares": {"O": 0.7, "Si": 0.26, "Hf": 0.0, "Rb": 0.03, "Ta": 0.0}, "threshold_shift_V": -1.964, "largest_force_left_eV_per_angstrom": 0.048, "dopants": {"Rb": {"effective_coordination_number": 5.12, "oxygen_bond_angstrom": 2.872, "share_of_its_oxygens_on_Si": 0.55, "share_of_its_oxygens_on_Hf": 0.41}, "Ta": {"effective_coordination_number": 4.44, "oxygen_bond_angstrom": 1.904, "share_of_its_oxygens_on_Si": 0.25, "share_of_its_oxygens_on_Hf": 0.5}}, "Si_O_Si_bridges": 45, "oxygens_on_one_Si": 6, "O_O_bonds": 0}, "structure_from_the_learned_potentials": {"cell_angstrom": [10.5, 10.5, 30.0], "elements": "O Si O O O O O O O O O O O Si Si Si O O Si Si O O O O Si Si O Si Si O Si O Si O O O O Si O Si Si O O O Si O O O O O Si O O O O O O O Si O Si O Si O O Si Si Si Si O O O Hf O O Hf Hf O O O O O O O O O O O O Hf O O O Hf O Hf O O O O O O Hf O Hf O O Hf Hf Hf O O Hf O O O Hf Hf O O O O Hf O Hf Hf O Hf O Hf O Hf O O Hf Hf O O O Hf O O O Hf Rb O O Ta Rb O O O O Rb Ta O O O O O Rb Ta O Ta", "tags": "01100111000100001100110111110001100100111000001010010110000111100011001111121122222111212221111211212221112211212222112211212122112221122211121211111111111111111111", "positions_angstrom": [[9.02, 7.674, 6.265], [9.809, 6.982, 11.516], [2.9, 6.912, 11.061], [6.569, 7.898, 8.875], [5.704, 0.952, 7.917], [3.376, 8.816, 12.687], [6.859, 6.43, 13.181], [2.306, 1.922, 9.782], [7.184, 9.766, 6.328], [5.627, 4.313, 5.699], [6.888, 3.154, 7.584], [1.191, 3.596, 11.798], [9.786, 10.264, 6.225], [10.114, 6.482, 6.603], [3.222, 9.884, 6.546], [6.782, 3.162, 5.956], [10.121, 8.054, 12.672], [1.839, 7.046, 13.656], [4.653, 4.762, 6.965], [9.652, 3.538, 6.24], [5.733, 6.201, 10.644], [0.501, 6.717, 10.467], [3.261, 10.345, 8.097], [5.873, 2.81, 9.921], [5.738, 5.781, 12.23], [1.955, 6.265, 9.945], [2.132, 9.888, 10.421], [0.582, 8.122, 13.991], [9.175, 4.836, 8.862], [6.327, 1.685, 5.465], [5.993, 0.391, 6.393], [7.203, 9.93, 10.552], [3.167, 10.096, 11.687], [0.166, 2.249, 6.098], [3.303, 5.57, 6.54], [9.196, 2.836, 12.269], [5.41, 5.811, 7.931], [2.508, 6.942, 6.957], [4.643, 10.283, 11.034], [5.404, 2.892, 11.482], [7.796, 8.691, 9.636], [2.224, 7.022, 8.55], [3.272, 8.268, 6.465], [9.987, 6.098, 8.195], [8.67, 9.215, 6.756], [1.891, 0.118, 5.924], [8.606, 7.669, 10.618], [4.352, 3.371, 7.802], [6.145, 1.564, 12.051], [10.084, 5.055, 5.793], [0.534, 0.724, 6.628], [9.858, 4.176, 10.114], [1.067, 7.062, 6.246], [2.598, 0.756, 12.634], [5.978, 4.174, 12.251], [8.748, 9.251, 8.377], [8.274, 3.358, 5.384], [9.363, 3.619, 7.823], [5.638, 2.512, 8.39], [3.793, 3.123, 11.489], [6.116, 10.457, 11.719], [4.316, 6.204, 12.965], [10.046, 4.002, 11.726], [4.597, 10.316, 5.825], [0.81, 0.624, 8.257], [6.348, 6.304, 9.131], [2.377, 3.29, 10.699], [3.109, 7.22, 12.621], [2.168, 0.381, 9.147], [7.698, 5.417, 9.126], [6.421, 9.73, 13.108], [2.309, 4.668, 9.784], [7.269, 7.019, 18.646], [3.132, 5.717, 19.954], [3.816, 8.461, 20.991], [2.031, 0.689, 24.183], [2.17, 7.396, 20.345], [8.487, 6.873, 20.308], [3.78, 7.088, 24.615], [3.78, 9.894, 24.556], [7.279, 9.896, 24.564], [7.282, 1.838, 24.614], [3.781, 4.645, 24.561], [5.804, 8.406, 18.805], [8.831, 8.625, 18.471], [0.62, 5.767, 20.149], [9.021, 4.692, 22.607], [7.467, 3.528, 20.867], [9.03, 7.413, 22.8], [9.03, 0.691, 24.186], [5.529, 9.94, 22.602], [7.232, 2.264, 16.771], [5.337, 3.055, 18.753], [5.466, 9.489, 20.407], [0.421, 8.318, 20.971], [2.031, 5.939, 24.188], [7.204, 0.84, 19.685], [2.937, 9.47, 15.995], [9.02, 9.94, 22.602], [5.22, 10.448, 16.852], [7.279, 4.647, 24.569], [5.53, 4.691, 22.607], [5.532, 0.69, 24.187], [1.046, 9.658, 14.075], [8.903, 1.873, 20.287], [8.492, 5.079, 18.469], [3.78, 1.836, 24.613], [0.282, 3.276, 23.088], [9.166, 9.002, 16.543], [9.255, 5.097, 20.371], [2.028, 4.687, 22.605], [9.426, 2.509, 18.532], [3.783, 8.525, 23.085], [2.031, 2.161, 22.796], [5.531, 7.412, 22.802], [2.028, 9.936, 22.6], [6.082, 1.397, 18.123], [5.498, 4.184, 20.335], [0.278, 9.895, 24.553], [0.282, 7.088, 24.613], [4.517, 0.286, 19.227], [10.208, 3.116, 16.139], [0.281, 8.524, 23.084], [2.175, 0.62, 18.05], [7.281, 3.281, 23.091], [9.18, 9.043, 20.39], [7.282, 7.089, 24.616], [3.782, 3.276, 23.087], [5.522, 5.222, 15.691], [8.524, 3.73, 16.919], [0.282, 1.836, 24.613], [9.029, 5.942, 24.191], [5.533, 2.163, 22.802], [7.274, 8.902, 21.041], [1.945, 4.093, 20.227], [5.532, 5.94, 24.192], [9.031, 2.164, 22.8], [0.28, 4.646, 24.559], [0.006, 3.317, 20.93], [0.636, 1.864, 17.396], [3.725, 3.362, 20.983], [2.031, 7.41, 22.798], [9.989, 0.316, 20.145], [7.28, 8.53, 23.088], [9.167, 1.206, 14.197], [5.906, 5.766, 19.337], [7.654, 9.879, 15.585], [2.569, 0.264, 14.571], [1.518, 4.331, 14.575], [5.496, 7.976, 15.159], [4.466, 0.461, 14.439], [9.675, 5.528, 12.263], [7.607, 7.269, 16.646], [8.999, 1.484, 9.848], [5.851, 9.739, 15.034], [8.217, 4.971, 15.386], [10.173, 0.132, 16.815], [1.878, 1.659, 15.506], [2.589, 8.333, 18.614], [1.665, 3.311, 18.478], [3.625, 6.037, 17.251], [3.408, 9.856, 17.815], [10.29, 7.796, 15.35], [6.843, 6.235, 15.142]]}, "structure_after_r2SCAN": {"cell_angstrom": [10.5, 10.5, 30.0], "elements": "O Si O O O O O O O O O O O Si Si Si O O Si Si O O O O Si Si O Si Si O Si O Si O O O O Si O Si Si O O O Si O O O O O Si O O O O O O O Si O Si O Si O O Si Si Si Si O O O Hf O O Hf Hf O O O O O O O O O O O O Hf O O O Hf O Hf O O O O O O Hf O Hf O O Hf Hf Hf O O Hf O O O Hf Hf O O O O Hf O Hf Hf O Hf O Hf O Hf O O Hf Hf O O O Hf O O O Hf Rb O O Ta Rb O O O O Rb Ta O O O O O Rb Ta O Ta", "tags": "01100111000100001100110111110001100100111000001010010110000111100011001111121122222111212221111211212221112211212222112211212122112221122211121211111111111111111111", "positions_angstrom": [[9.02, 7.674, 6.265], [9.847, 6.958, 11.512], [3.013, 6.749, 11.015], [6.569, 7.898, 8.875], [5.704, 0.952, 7.917], [3.435, 8.676, 12.626], [7.082, 6.253, 13.123], [2.332, 1.91, 9.76], [7.184, 9.766, 6.328], [5.627, 4.313, 5.699], [6.888, 3.154, 7.584], [1.213, 3.584, 11.768], [9.786, 10.264, 6.225], [10.114, 6.482, 6.603], [3.222, 9.884, 6.546], [6.782, 3.162, 5.956], [10.224, 8.006, 12.669], [1.934, 6.822, 13.552], [4.653, 4.762, 6.965], [9.652, 3.538, 6.24], [5.794, 6.159, 10.656], [0.552, 6.696, 10.47], [3.261, 10.345, 8.097], [5.875, 2.782, 9.919], [5.872, 5.698, 12.232], [1.981, 6.216, 9.923], [2.163, 9.88, 10.419], [0.733, 7.918, 13.961], [9.175, 4.836, 8.862], [6.327, 1.685, 5.465], [5.993, 0.391, 6.393], [7.244, 9.942, 10.492], [3.231, 10.0, 11.677], [0.166, 2.249, 6.098], [3.303, 5.57, 6.54], [9.24, 2.783, 12.269], [5.41, 5.811, 7.931], [2.508, 6.942, 6.957], [4.707, 10.144, 11.015], [5.406, 2.826, 11.48], [7.816, 8.675, 9.632], [2.224, 7.022, 8.55], [3.272, 8.268, 6.465], [9.987, 6.098, 8.195], [8.67, 9.215, 6.756], [1.891, 0.118, 5.924], [8.656, 7.668, 10.606], [4.352, 3.371, 7.802], [6.116, 1.482, 12.031], [10.084, 5.055, 5.793], [0.534, 0.724, 6.628], [9.842, 4.166, 10.117], [1.067, 7.062, 6.246], [2.738, 0.625, 12.696], [6.021, 4.082, 12.239], [8.748, 9.251, 8.377], [8.274, 3.358, 5.384], [9.363, 3.619, 7.823], [5.638, 2.512, 8.39], [3.795, 3.107, 11.476], [6.172, 10.377, 11.706], [4.462, 6.138, 12.964], [10.059, 3.978, 11.734], [4.597, 10.316, 5.825], [0.81, 0.624, 8.257], [6.348, 6.304, 9.131], [2.386, 3.277, 10.666], [3.218, 7.075, 12.571], [2.168, 0.381, 9.147], [7.698, 5.417, 9.126], [6.636, 9.594, 13.012], [2.291, 4.616, 9.705], [7.718, 6.648, 18.647], [3.683, 5.222, 20.052], [4.319, 8.005, 20.939], [2.522, 0.185, 24.134], [2.684, 6.92, 20.324], [9.046, 6.419, 20.241], [4.271, 6.584, 24.565], [4.271, 9.391, 24.506], [7.77, 9.393, 24.514], [7.773, 1.334, 24.564], [4.272, 4.142, 24.511], [6.244, 8.041, 18.746], [9.225, 8.261, 18.44], [1.136, 5.28, 20.09], [9.512, 4.188, 22.558], [7.918, 3.093, 20.81], [9.521, 6.91, 22.75], [9.521, 0.188, 24.136], [6.02, 9.436, 22.552], [7.668, 1.872, 16.782], [5.75, 2.711, 18.714], [5.944, 9.101, 20.358], [0.928, 7.849, 20.907], [2.522, 5.436, 24.138], [7.582, 0.437, 19.646], [3.301, 9.098, 15.95], [9.511, 9.437, 22.552], [5.549, 10.142, 16.786], [7.77, 4.144, 24.519], [6.021, 4.188, 22.557], [6.023, 0.187, 24.137], [1.279, 9.415, 14.12], [9.325, 1.438, 20.25], [8.946, 4.722, 18.378], [4.272, 1.332, 24.564], [0.772, 2.773, 23.038], [9.44, 8.741, 16.531], [9.756, 4.632, 20.275], [2.519, 4.184, 22.555], [9.855, 2.18, 18.532], [4.274, 8.022, 23.035], [2.522, 1.657, 22.746], [6.022, 6.909, 22.752], [2.519, 9.433, 22.551], [6.451, 1.035, 18.104], [5.939, 3.804, 20.335], [0.77, 9.392, 24.503], [0.773, 6.584, 24.564], [4.9, -0.136, 19.181], [10.664, 2.815, 16.13], [0.772, 8.021, 23.034], [2.468, 0.088, 18.074], [7.772, 2.778, 23.041], [9.672, 8.576, 20.376], [7.773, 6.586, 24.566], [4.272, 2.773, 23.038], [5.767, 4.959, 15.498], [8.942, 3.372, 16.868], [0.774, 1.333, 24.563], [9.52, 5.438, 24.141], [6.024, 1.66, 22.752], [7.737, 8.39, 20.961], [2.436, 3.6, 20.259], [6.023, 5.437, 24.142], [9.522, 1.661, 22.75], [0.771, 4.142, 24.509], [0.5, 2.83, 20.891], [1.048, 1.511, 17.413], [4.22, 2.841, 20.952], [2.522, 6.907, 22.748], [10.39, -0.122, 20.058], [7.771, 8.026, 23.038], [9.551, 0.99, 14.131], [6.387, 5.376, 19.328], [7.98, 9.619, 15.481], [2.879, -0.061, 14.62], [2.202, 3.894, 14.465], [5.866, 7.724, 15.069], [4.736, 0.194, 14.371], [9.697, 5.504, 12.244], [7.897, 6.911, 16.621], [8.975, 1.494, 9.871], [6.168, 9.485, 14.982], [8.462, 4.585, 15.333], [10.485, -0.167, 16.774], [2.3, 1.337, 15.617], [3.071, 7.818, 18.553], [2.178, 2.871, 18.47], [4.03, 5.293, 17.37], [3.788, 9.42, 17.81], [10.463, 7.508, 15.3], [7.163, 5.929, 15.086]]}, "run_times": ["melt and quench of 2 cells with the learned potential PET-MAD, 64 runs (164 atoms): 2,657 to 6,683 s each on 4 vCPUs (AMD EPYC, Intel Xeon).", "r²SCAN relaxation, 128 runs (164 atoms): 102 to 1,099 s each on 16 vCPUs (AMD EPYC, Intel Xeon).", "HSE06 single point, 4 runs (164 atoms): 450 to 1,037 s each on 16 vCPUs (AMD EPYC, Intel Xeon)."]}